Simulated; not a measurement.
{"formula": "SrSiH6", "space_group": "R-3m", "property": "orbital make-up of the electronic states", "method": {"name": "r²SCAN, with Löwdin's projections of the states", "program": "our DFT code", "known_error": "In our tests on 61 crystals, our DFT code and VASP agreed within 0.05 eV on a centre and 1 point on a share nine times in ten, but another choice of orbitals often changes a share by 10 to 60% of itself, and typically moves a centre by 0.1 eV, or by 0.3 for an early metal's d and 0.7 for a metal's p."}, "notes": ["Our DFT code projects the states on free atoms' orbitals, made orthogonal by Löwdin's method, and our own script averages over energy, so counts and shares are approximate.", "A shell's centre is the mean energy of the middle 80% of its filled states, over all its element's atoms, and its marks are the means around their 10% and 90% points. Its count includes its share of the bonds, so a formally empty shell has one too.", "Energies are from the valence-band top, and states are counted down to −12 eV, or −17 for Si 3p. A shell may have gaps between its marks, so its centre is a mean and needn't be a level. Weight in a distant band can pull a mark far out, and the centre too.", "The shares of the highest filled and the lowest empty state are means over any states that are degenerate with them. Those within 0.3 eV can differ, since a flatter band nearby can outweigh that state.", "The empty d shell of Sr is projected on for the shares, and not for the counts.", "The d shell of Sr is wide enough to take in part of the neighbours' states, so its weight in the filled states can be too high.", "The remaining notes are on the crystal's structure and ground state.", "The gap in r²SCAN is typically 20 to 30% too narrow, by our tests."], "caution": "Some of these results are doubtful; see the notes after them.", "values": {"filled_shells": {"Si 3p": {"electrons_per_atom": 2.7, "centre_eV": -3.96, "lower_mark_eV": -4.8, "upper_mark_eV": -3.2}, "H 1s": {"electrons_per_atom": 1.3, "centre_eV": -2.71, "lower_mark_eV": -7.5, "upper_mark_eV": -0.3}}, "shares_within_0.3_eV_of_the_valence_band_top_percent": {"H 1s": 87, "Sr 4d": 9, "Si 3p": 1, "the rest": 3}, "shares_within_0.3_eV_of_the_conduction_band_bottom_percent": {"Sr 4d": 24, "H 1s": 6, "Si 3p": 1, "the rest": 69}, "shares_of_the_highest_filled_state_percent": {"H 1s": 90, "Sr 4d": 8, "the rest": 2}, "shares_of_the_lowest_empty_state_percent": {"Sr 4d": 23, "H 1s": 5, "the rest": 72}}, "structure": {"cell": {"a": 6.592, "c": 6.221}, "sites": [["Sr", "3a", 0, 0, 0], ["Si", "3b", 0, 0, 0.5], ["H", "18h", 0.1117, 0.8883, 0.6526]], "relaxed_in": "r²SCAN", "starting_structure": "a calculated one from the Alexandria database"}, "ground_state": {"method": "r²SCAN", "program": "our DFT code", "energy_above_hull_meV_per_atom": 6, "magnetic_order": "none"}, "notes_on_the_results": {"notes": ["The rest of the states lies in shells that aren't named, such as most elements' outer s, or in no orbital, as between the atoms. At the conduction-band bottom it is so large that the named shells are a poor description. Most metals' empty p shells aren't projected on, so their neighbours' counts and shares take in part of that weight.", "The remaining notes are on the crystal's structure and ground state.", "The crystal lies 6 meV per atom above another structure of this formula, one from our own calculations in space group C2/c."]}, "run_times": {"this_property": ["Our DFT code, r²SCAN single point with density of states, 2 runs (8 atoms, 6×6×6 k-mesh, 13×13×13 k-mesh for the density of states): 11 s each on 4 vCPUs (Intel Xeon).", "Of these, the runs added for the analysis of the shells (methods run: r²SCAN) used 44 vCPU-seconds.", "Of these, the runs added for the analysis of the band edges (methods run: r²SCAN) used 44 vCPU-seconds.", "A calculation may also rest on runs that weren't added for it."]}}